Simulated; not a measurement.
{"formula": "BaSrSb2As2", "space_group": "Pm", "property": "band gap", "method": {"name": "HSE06, without phonons or spin–orbit coupling, but for the values that name the coupling", "program": "dft", "known_error": "In our tests HSE06 closed several narrow gaps, of up to 0.3 eV, and an optical one of 0.75 eV. A zero can also be false where the real crystal has a lower symmetry."}, "structure": {"cell": {"a": 4.551, "b": 4.283, "c": 9.562, "beta": 102.08}, "sites": [["Ba", "1a", 0, 0, 0], ["Sr", "1b", 0.1767, 0.5, 0.4017], ["Sb", "1a", 0.3777, 0, 0.7022], ["Sb", "1b", 0.7928, 0.5, 0.6797], ["As", "1a", 0.624, 0, 0.2853], ["As", "1b", 0.5654, 0.5, 0.1415]], "relaxed_in": "r²SCAN+rVV10", "starting_structure": "a calculated one from the Open Quantum Materials Database"}, "values": {"band_gap_eV": 0.0, "band_gap_with_spin_orbit_eV": 0.0}, "ground_state": {"method": "r²SCAN+rVV10", "program": "dft", "energy_above_hull_meV_per_atom": 7, "band_gap_eV": 0.0, "band_gap_with_spin_orbit_eV": 0.0, "magnetic_order": "none"}, "notes_on_the_results": {"notes": ["When HSE06 is made self-consistent with spin–orbit coupling, there is still no gap."]}, "run_times": {"this_property": ["HSE06 single point with band energies (6 atoms, 105 k-points, bands at 8 k-points): 27 s on 16 vCPUs (AMD EPYC).", "r²SCAN+SOC single point with band energies (6 atoms, 144 k-points, with a search for the band edges over many further k-points): 19 s on 16 vCPUs (AMD EPYC).", "HSE06+SOC single point with band energies (6 atoms, 105 k-points, bands at 2 k-points): 3.6 min on 16 vCPUs (AMD EPYC).", "r²SCAN single point, 2 runs (6 atoms): 9 s (48 k-points) and 29 s (480 k-points) on 4 vCPUs (AMD EPYC).", "r²SCAN single point with band energies (6 atoms, 252 k-points, bands at 334 k-points): 13 s on 16 vCPUs (AMD EPYC).", "Together these used 76 vCPU-minutes."]}}